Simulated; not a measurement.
{"material": "amorphous As₁₉Ge₁₆Se₆₅", "family": "selector and phase-change alloys", "design": {"base": "Se", "second": "Ge", "second_percent": 16, "third": "As", "third_percent": 19, "fourth": null, "fourth_percent": 0}, "nominal_atomic_percent": {"As": 19.0, "Ge": 16.0, "Se": 65.0}, "method": "One cell of this glass, which learned potentials quenched from the melt and DFT then relaxed. One cell's values scatter about the glass's. The melts were cooled under a load, which was chosen to bring six trial glasses near their measured densities. So fast a quench leaves more disorder than a real glass has, and the composition may really crystallise or unmix. VASP then calculated the cells in r²SCAN+rVV10 at one k-point, without spin. A cell counts as relaxed if no force is over 0.15 eV/Å. A learned potential proposes how the ions follow a strain or a field, and directions in which it slides are pinned. That can leave one cell's modulus a fifth too high. The moduli are Voigt's averages, an upper bound. Neighbours are counted within 0.4 Å of the sum of their covalent radii but not across four-membered rings, and their means are over the atoms. The mean bond length averages each kind of bond's median. The formation energy is from the elements' crystals and molecules, whose runs had their own cutoff and k-meshes, with no correction. The electrons' responses are plain r²SCAN's. The spectrum is of independent electrons on a finer mesh, with the empty bands raised by HSE06's shift. Tauc's line is fitted where α is 100,000 to 400,000 per cm. The index is at 1550 nm, from that spectrum alone. The index leaves out the defects' absorption, below the Tauc gap or under 0.25 eV in r²SCAN. A nearly gapless cell's index can be a fifth from the others'.", "check_against_measurements": {"summary": "Against measurements on chalcogenide films and glasses, this method's mean error, and its root-mean-square error in a change, were: density 3% low and 4% (32 cases, and 1 with no value); Young's modulus 14% low and 20% (32 cases); index 7% high and 11% (18 cases); dielectric constant κ 4% high and 24% (8 cases, and 2 with no value); Tauc gap 22% low and 29% (27 cases). Over amorphous materials of all sorts, they were 1% high and 2% for 50 bond lengths, and 1% high and 13% for 53 coordination numbers. Between like materials the Tauc gap did no better than predicting no change. There were too few cases to judge dielectric constant κ. No formation energy or thermal conductivity was compared.", "properties": {"density": {"bar": "met", "least_change_taken_as_resolved": "10%"}, "Young's modulus": {"bar": "missed, with an error in a change of 20%, against a bar of 13% and 44% for predicting no change", "least_change_taken_as_resolved": "22%"}, "refractive index": {"bar": "missed, with an error in a change of 11%, against a bar of 3.5% and 22% for predicting no change", "least_change_taken_as_resolved": "13%"}, "mean bond length": {"bar": "missed, with an error in a change of 2.7% among films, against a bar of 2% and 22% for predicting no change", "least_change_taken_as_resolved": "4%"}, "mean coordination number": {"bar": "missed, with an error in a change of 13% (15% among films), against a bar of 10% and 69% for predicting no change", "least_change_taken_as_resolved": "17%"}}, "failed": {"Tauc gap, between like materials": "an error in a change of 29%, against a bar of 9% and 24% for predicting no change"}}, "atoms_in_the_cell": {"As": 18, "Ge": 16, "Se": 63}, "density_g_per_cm3": 4.283, "youngs_modulus_gpa": 16.906, "mean_coordination": 2.536, "mean_bond_length_angstrom": 2.396, "formation_energy_ev_per_atom": -0.137, "static_dielectric_constant": 9.253, "refractive_index": 2.599, "tauc_gap_ev": 1.738, "bulk_modulus_gpa": 13.26, "shear_modulus_gpa": 6.566, "electronic_dielectric_constant": 6.571, "hse06_gap_between_levels_at_gamma_ev": 1.849, "failures": [], "structure_from_the_learned_potential": {"cubic_cell_side_angstrom": 14.171, "positions_angstrom": {"As": [[0.31, 0.63, 0.612], [1.986, 1.364, 4.408], [13.449, 3.442, 3.833], [10.802, 5.242, 2.166], [10.454, 8.29, 8.764], [11.074, 11.435, 11.111], [9.08, 13.851, 6.291], [2.278, 3.797, 13.526], [8.597, 12.353, 1.348], [5.359, 14.058, 5.51], [3.823, 6.57, 2.799], [12.298, 0.191, 7.873], [8.107, 2.483, 14.137], [1.899, 8.589, 9.676], [2.295, 10.018, 5.464], [9.079, 2.14, 3.461], [7.334, 5.39, 2.665], [6.258, 13.475, 8.722]], "Ge": [[5.423, 8.794, 4.42], [8.004, 11.225, 4.189], [0.418, 5.945, 1.061], [0.651, 12.732, 6.038], [5.869, 4.912, 9.387], [13.889, 7.392, 7.338], [12.636, 8.105, 1.972], [3.137, 11.61, 11.252], [7.36, 7.996, 10.418], [12.765, 3.934, 8.128], [7.257, 0.274, 12.031], [9.366, 5.233, 9.242], [2.285, 5.276, 8.652], [6.021, 10.95, 11.854], [0.102, 13.236, 11.398], [11.058, 10.544, 14.119]], "Se": [[9.974, 12.211, 3.371], [5.016, 6.524, 4.944], [12.659, 5.579, 6.479], [2.649, 6.519, 10.631], [1.597, 11.887, 4.037], [10.008, 13.797, 8.519], [4.372, 1.913, 4.741], [7.779, 8.862, 4.196], [4.904, 11.002, 9.729], [0.721, 3.498, 9.109], [8.872, 10.038, 0.687], [13.697, 7.986, 9.6], [2.725, 0.789, 0.294], [7.94, 11.742, 6.496], [12.886, 0.946, 11.164], [12.725, 6.905, 14.089], [8.721, 6.282, 11.299], [8.594, 9.744, 9.375], [12.912, 9.012, 5.859], [9.342, 6.687, 7.394], [11.191, 12.72, 13.196], [1.53, 11.066, 7.501], [13.27, 2.093, 13.195], [13.122, 1.183, 3.505], [5.567, 0.783, 10.433], [5.875, 7.196, 8.764], [5.468, 5.743, 1.212], [4.407, 11.98, 13.232], [9.971, 4.263, 4.216], [1.538, 3.653, 4.806], [3.607, 3.413, 11.578], [1.375, 0.704, 6.672], [11.238, 9.985, 7.224], [8.011, 12.199, 11.732], [5.698, 4.519, 11.757], [4.64, 10.399, 5.975], [1.985, 6.856, 6.85], [2.427, 6.183, 13.996], [6.437, 0.676, 0.012], [3.584, 2.841, 1.116], [12.444, 12.855, 5.988], [11.453, 4.451, 10.052], [13.225, 11.681, 9.999], [11.853, 2.266, 6.699], [0.498, 7.36, 2.969], [4.121, 8.966, 2.454], [7.104, 1.06, 6.829], [12.764, 10.417, 1.612], [1.814, 9.715, 11.816], [11.5, 9.296, 12.166], [6.334, 8.693, 12.443], [7.757, 3.631, 8.66], [2.193, 13.588, 10.359], [0.581, 12.652, 13.645], [4.167, 13.727, 7.591], [10.021, 1.742, 1.274], [4.185, 3.974, 8.01], [6.508, 12.172, 2.612], [10.845, 7.365, 3.309], [9.138, 1.672, 12.021], [14.08, 3.669, 1.468], [6.934, 2.978, 2.741], [8.824, 5.634, 0.806]]}}, "structure_relaxed_by_dft": {"cubic_cell_side_angstrom": 14.265, "positions_angstrom": {"As": [[1.123, 13.928, 1.047], [2.311, 1.343, 4.336], [13.758, 3.632, 3.723], [10.684, 5.725, 1.463], [10.373, 7.851, 8.427], [11.212, 11.773, 10.964], [9.329, 13.757, 6.372], [2.031, 3.706, 13.791], [9.095, 12.56, 2.089], [5.647, 14.177, 5.658], [3.719, 6.469, 3.081], [12.373, 0.522, 7.936], [8.122, 2.542, 14.227], [1.824, 8.6, 9.639], [2.239, 10.132, 5.577], [9.819, 2.418, 3.146], [7.335, 5.255, 2.87], [6.13, 13.551, 9.231]], "Ge": [[5.421, 8.676, 4.661], [8.128, 11.023, 4.737], [0.507, 6.407, 1.076], [0.695, 12.965, 6.181], [5.505, 4.826, 9.49], [13.819, 7.582, 7.314], [12.813, 8.641, 1.675], [3.229, 11.603, 11.288], [7.354, 7.788, 10.398], [12.5, 4.035, 7.979], [7.416, 0.117, 12.294], [8.994, 4.854, 9.172], [1.906, 5.271, 8.695], [6.235, 10.924, 11.833], [0.32, 13.461, 11.709], [11.053, 11.038, 14.047]], "Se": [[10.291, 11.446, 3.963], [4.888, 6.44, 5.23], [12.314, 5.918, 6.583], [2.209, 6.475, 10.708], [1.459, 11.965, 4.158], [10.108, 0.01, 8.625], [4.642, 1.935, 4.783], [7.778, 8.69, 4.769], [5.039, 11.057, 9.711], [0.31, 3.507, 9.0], [8.863, 10.686, 0.629], [13.643, 8.398, 9.506], [3.069, 0.506, 14.174], [7.87, 11.922, 6.935], [13.919, 1.354, 12.178], [13.385, 7.635, 13.849], [8.478, 5.915, 11.273], [8.708, 9.419, 9.327], [12.886, 9.09, 5.691], [8.882, 6.302, 7.317], [11.345, 13.136, 12.993], [1.689, 11.312, 7.607], [13.615, 1.16, 0.48], [13.271, 1.375, 3.183], [5.406, 0.547, 11.064], [5.612, 7.142, 8.916], [5.232, 5.194, 1.699], [4.584, 11.825, 13.256], [10.467, 4.698, 3.639], [1.869, 3.678, 4.456], [3.176, 3.357, 11.698], [1.426, 0.906, 6.568], [10.97, 9.7, 6.959], [8.181, 12.234, 11.529], [5.306, 4.42, 11.848], [4.619, 10.446, 6.008], [1.748, 6.811, 6.846], [2.605, 6.038, 0.015], [6.949, 0.39, 0.322], [3.51, 2.495, 1.049], [12.574, 13.041, 6.272], [11.101, 4.042, 9.905], [13.416, 12.172, 10.088], [11.884, 2.371, 6.403], [0.497, 7.937, 2.91], [4.369, 8.778, 2.556], [7.661, 1.198, 5.977], [12.684, 10.99, 1.55], [1.869, 9.712, 11.777], [11.373, 9.634, 12.194], [6.561, 8.685, 12.454], [7.225, 3.392, 8.617], [2.301, 13.548, 10.336], [0.897, 12.191, 13.644], [4.512, 0.21, 7.829], [10.347, 2.202, 0.802], [3.782, 3.942, 8.119], [6.908, 12.258, 3.098], [10.759, 7.885, 2.547], [8.995, 1.805, 11.95], [13.756, 4.307, 1.372], [7.423, 2.808, 2.792], [8.332, 5.898, 0.799]]}}, "run_times": ["melt and quench on a learned NEP in LAMMPS, and an anneal on PET-MAD-S 1.6, 6 runs (97 to 103 atoms): 1,016 to 1,145 s each on 4 vCPUs (AMD EPYC).", "r²SCAN+rVV10 relaxation in VASP, 6 runs (97 to 103 atoms): 493 to 1,612 s each on 16 vCPUs (AMD EPYC).", "r²SCAN response to a field in VASP, 3 runs (97 to 103 atoms): 1,230 to 2,595 s each on 16 vCPUs (AMD EPYC, Intel Xeon).", "r²SCAN+rVV10 force constants in VASP, 3 runs (97 to 103 atoms): 451 to 666 s each on 16 vCPUs (AMD EPYC, Intel Xeon).", "r²SCAN+rVV10 elastic constants in VASP, 6 runs (97 to 103 atoms): 1,075 to 2,074 s each on 16 vCPUs (AMD EPYC).", "HSE06 levels in VASP, 4 runs (97 to 103 atoms): 178 to 325 s each on 16 vCPUs (AMD EPYC).", "r²SCAN optical spectrum in VASP, 4 runs (97 to 103 atoms): 445 to 934 s each on 16 vCPUs (AMD EPYC, Intel Xeon).", "r²SCAN response to a field in VASP, with no result: 194 s on 16 vCPUs (AMD EPYC)."]}